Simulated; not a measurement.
{"title": "A matched pair for the selective deposition of Mo: MoO₂Br₂, with AcOH as the inhibitor, on Mo(110) and on SiO₂", "precursor": "MoO₂Br₂ [dibromodioxomolybdenum]", "inhibitor": "AcOH [acetic acid]", "co-reactant": "H₂ [hydrogen]", "series": ["Selective deposition: each precursor, after AcOH [acetic acid], on two surfaces. The first is bare Mo(110), and the second is amorphous SiO₂ with 4.1 OH per nm²", "Selective deposition: MoO₂Br₂ [dibromodioxomolybdenum], after each inhibitor, on two surfaces. The first is bare Mo(110), and the second is amorphous SiO₂ with 4.1 OH per nm²"], "method": "Plane-wave PAW DFT, on periodic slabs. Learned potentials quenched any glass and proposed the poses and paths, and r²SCAN+rVV10 refined the lowest, so it gives the structures, bond lengths and charges. The other functionals' energies are single points on those structures, with hybrids only where the slab has a gap. A lower pose or path may exist, and only a few sorts of first reaction were searched. On a layer those were up to three sorts at what is left of the surface, and one attack on the inhibitor.", "known_errors": "Such calculations failed our test of whether they predict a measured selectivity. A kinetic rule, which we fixed beforehand, turned their energies into a call of growth on one surface, on the other, or with no selectivity. It was right for 22 of 50 published cases (44%), where always saying “no selectivity” is right for 25. Of the 25 selective cases it got 6 and had 3 backwards, and it called 9 of the other 25 selective. Where all the functionals agreed it was right for 19 of 38. On 24 further cases it got 11, as does that same guess. This tests the slabs, the energies and that rule together, and says nothing of any one energy's accuracy. The simpler comparisons of rates that are given here weren't tested themselves, and neither they nor the methods' agreement should be read as a forecast of whether or where a film grows. Each surface is one small, ideal patch, which is taken to stay as it is. A rate is that of the most reactive site that was found, however scarce, so a face with few such sites can seem as reactive as one with many. Steps, grain boundaries, dirt, later reactions, the precursor's decomposition in the gas and the growth of nuclei are left out, so a ratio of first steps' rates isn't a film's selectivity. This method's transition states missed our check against measurements: r²SCAN+rVV10 put 18 of 19, mostly of small molecules on silicon and metals, lower against the gas than experiments do, and was off by 0.38 eV on average (76% of their mean size, or 3.7 decades in a rate at 250 °C), and rev-vdW-DF2 by 0.30 eV (59%). A second check judged r²SCAN+rVV10's mean errors by pass marks that we fixed beforehand. Its measurements are mostly of small molecules, and its desorptions mostly of weakly bound ones, near 200 K. The 55 free-energy barriers to desorption from metals were 22% off, mostly too high, which passes, but is no better than guessing one value for all (rev-vdW-DF2 was 30% off, mostly too low, and misses). Without Au and Ag r²SCAN+rVV10's error is 32%, which would miss. The 31 on bare oxides and graphite were 18% off, which passes (rev-vdW-DF2 was 29% off, and misses). The 20 prefactors of desorption were 1.5 decades off, mostly too high, which only just passes, but is no better than guessing one value for all. The 16 free-energy barriers to a first reaction on metals were 26% off, mostly too low, which misses (rev-vdW-DF2 was 26% off, mostly too low, and misses). The 14 free-energy barriers to a layer's decomposition on metals were 51% off, mostly too high, which misses, and is no better than guessing one value for all (rev-vdW-DF2 was 50% off, and misses). The worst was four times too high, in a perfect layer that left its fragments no free site, and 3 more layers gave no value. The 10 chances that a precursor reacts at a collision were 4.2 decades off, too high in 8, which misses, and is no better than guessing one value for all (rev-vdW-DF2 was 4.0 decades off, too high in 8, and misses). About half of those references are our estimates from the dose that saturates a face, whereas the calculation is for its best site. The 12 chances that H₂ or CH₄ reacts at a collision with a metal were 1.6 decades off, too high in 12, which passes (rev-vdW-DF2 was 1.0 decades off, too high in 10, and passes). The 43 full layers' densities were 27% off, which misses. On metals the outcome was right for 42 of 43 molecules that react on heating, and 18 of 27 that leave whole, which misses. Another 5 of its slowest cases hadn't ended. No rate was checked for a precursor of Mo, Ru or Hf, on a native oxide, or for any precursor on a layer. The SiO₂ slab isn't in its lowest form. The values here count from the slab as it was prepared, unless they say otherwise.", "definitions": "Energies are electronic ones, in eV, with no zero-point term. A binding energy, a top and a reaction energy count from the surface and the molecule apart, and are negative where they lie lower. A reaction's top is its highest saddle, or what stands in for one, and its products may lie higher still. Its barrier is that top above the whole molecule's bound state, as it's given. No barrier was searched between that state and the gas or a path's start, so the desorption barrier is taken as the binding's size. A reaction's values are those of the site where its path was followed, and its product may lie lower at another. A table of the fastest reaction's rates takes each method's own fastest at each temperature. But on a layer each reaction's way in from the gas was followed too, and gives the top where it's the harder step. A layer's loss counts from the intact layer, with any co-reactant apart. It's that of one of the better-held molecules, so a weaker one may go sooner, and the last ones later. A method that has no value for it is given r²SCAN+rVV10's in the fates. Those and the uptakes are a freshly dosed layer's, before any co-reactant. A star marks what is bound to the surface, and ·H a molecule or ligand that has taken up a hydrogen.", "rates": {"about": "Rates are by transition-state theory, from each named method's energies on r²SCAN+rVV10's structures, with a value for each temperature. The spread is the range of the methods' logarithms. rev-vdW-DF2 and optB88-vdW are close kin, so their agreement shows little. Gases are ideal, with their translation, rigid rotation, symmetry number and spin. Calculated vibrations are r²SCAN+rVV10's harmonic ones, of the whole molecule and of the surface's light atoms that it engages. A small imaginary one counts as real, and any under 50 cm⁻¹ is raised to that. Vibrations from the clean face are r²SCAN+rVV10's harmonic ones for the same sort of state without the inhibitor, so they leave out any entropy that crowding takes. Estimated vibrations come from a rule of ours, which turns a gas's rigid motions into soft vibrations and is fitted to calculated ones, so their prefactors are only typical ones. On 919 calculated states, most of them outside that fit, it misses the free energy's thermal part by 12% on average (about 13-fold in a rate at 280 °C), and by far more with bulky ligands, so it's shifted to match a like calculated state where there is one. Every site is taken to cover 0.2 nm², to match the calculated one, to ignore its neighbours and to trap each molecule that strikes it while it's empty. Desorption follows from that by detailed balance. “At once” marks a constant over kT/h, about 10¹³ s⁻¹, where this theory fails and no spread is given. A reaction's rate is how fast an unreacted site is converted for good, if that were its only reaction. A product can fall back until its by-product leaves, or until a further step uses it up, which is assumed to take a second. Only the time that a site spends unreacted is counted, so a rate can exceed that step's. A reaction with no barrier, whose product lies below the bound molecule, is taken straight from the gas, with no wait as that molecule, so its rate is an upper limit. A layer's group that leaves as a molecule counts as lost only once it's in the gas. An H atom that splits off an arriving molecule on a metal is assumed not to return. The rate includes the wait for a molecule, so it can't exceed the collisions, and methods that all reach that limit may still differ on the barrier. Tunnelling, other conformers and a weakly bound molecule's free gliding are left out, so the spread isn't the whole error. These are single steps on an ideal face, and not rates of growth.", "celsius": [250, 400, 550], "pressures_Pa": {"precursor": 10, "inhibitor": 100, "co-reactant": 100}}, "surfaces": {"Mo(110)": {"is": "bare Mo(110)", "work_function_eV": {"r²SCAN+rVV10": 4.74}}, "SiO₂": {"is": "amorphous SiO₂ with 4.1 OH per nm²", "note": "This is one patch of 1.5 nm² of one glass, whose sites differ from each other and from other patches'. It has strained small rings, and hollows about 5 Å deep.", "slab's_band_edges_from_the_vacuum_eV": {"r²SCAN+rVV10": {"highest_filled": -8.15, "lowest_empty": -1.93}, "HSE06-D3(BJ)": {"highest_filled": -9.09, "lowest_empty": -1.75}}}}, "precursor_on_the_clean_surfaces": {"Mo(110)": {"cell": "1.12 nm², 64 atoms before the gas, 3×3 k-points and 540 eV", "doubts": ["Some of these results are doubtful; see the notes after them."], "whole_molecule": {"held_by": "4 bonds between its Mo and the face's Mo, 5 bonds between its O and the face's Mo and 5 bonds between its Br and the face's Mo", "shortest_distances_Å": {"its Mo to the face's Mo": 2.29, "its O to the face's Mo": 2.05, "its Br to the face's Mo": 2.72}, "its_most_stretched_bond": "Mo–O, by 23%", "bader_charge_of_the_bound_molecule_e": -2.35, "binding_energy_eV": {"r²SCAN+rVV10": -5.66, "rev-vdW-DF2": -5.09, "optB88-vdW": -5.04, "spread": "0.62 eV (11%)"}, "vibrations": "calculated", "desorption": {"log10_prefactor_per_second_at_400_C": 18.0, "log10_rate_constant_per_second": {"r²SCAN+rVV10": [-35.5, -23.5, -16.0], "rev-vdW-DF2": [-30.0, -19.3, -12.5], "optB88-vdW": [-29.5, -18.9, -12.2], "spread": [6.0, 4.6, 3.8]}}}, "fastest_reaction_by_r²SCAN+rVV10_at_400_C": {"equation": "MoO₂Br₂ → MoBr* + O* + O* + Br*, in which further bonds part too", "doubts": ["Some of these results are doubtful; see the notes after them."], "sort": "scission of its Mo–Br bond", "bader_charge_of_the_gas's_atoms_at_its_end_e": -2.98, "reaction_energy_eV": {"r²SCAN+rVV10": -6.62, "rev-vdW-DF2": -5.99, "optB88-vdW": -5.91, "spread": "0.71 eV (11%)"}, "vibrations": "calculated", "notes_on_the_results": {"doubts": ["No barrier was found on the path to its product, so its rate is an upper limit.", "Bonds other than its own changed too, and the energies include that.", "Its reaction energy is that of a lower form of the product, to which no way was calculated."]}}, "log10_rate_of_the_fastest_reaction_per_site_per_second": {"r²SCAN+rVV10": [4.1, 4.1, 4.0], "rev-vdW-DF2": [4.1, 4.1, 4.0], "optB88-vdW": [4.1, 4.1, 4.0], "spread": [0.0, 0.0, 0.0]}, "other_reactions": [{"equation": "MoO₂Br₂ → MoOBr₂* + O*", "doubts": ["Some of these results are doubtful; see the notes after them."], "r²SCAN+rVV10": {"top_eV": -5.58, "reaction_energy_eV": -6.07}, "notes_on_the_results": {"doubts": ["At 400 °C its product mostly falls back.", "Its saddle is DFT's version of a proposed path's top, and wasn't joined to the reactants and the product, so a higher one may lie on the way."]}}], "notes_on_the_results": {"doubts": ["The bound molecule has a bond far longer than in the gas (Mo–O, by 23%), so it's only loosely called whole."]}}, "SiO₂": {"cell": "1.45 nm², 101 atoms before the gas, 1×1 k-points and 540 eV", "whole_molecule": {"held_by": "2 hydrogen bonds between its O and the face's H", "shortest_distances_Å": {"its O to the face's H": 1.87}, "bader_charge_of_the_bound_molecule_e": 0.04, "binding_energy_eV": {"r²SCAN+rVV10": -0.89, "rev-vdW-DF2": -0.82, "optB88-vdW": -1.07, "HSE06-D3(BJ)": -1.15, "ωB97M-V": -0.86, "spread": "0.33 eV (37%)"}, "vibrations": "calculated", "desorption": {"log10_prefactor_per_second_at_400_C": 17.6, "log10_rate_constant_per_second": {"r²SCAN+rVV10": [10.3, 11.9, 12.9], "rev-vdW-DF2": [10.9, 12.4, "at once"], "optB88-vdW": [8.6, 10.6, 11.8], "HSE06-D3(BJ)": [7.8, 10.0, 11.4], "ωB97M-V": [10.6, 12.1, 13.1], "spread": [3.1, 2.4, null]}}}, "fastest_reaction_by_r²SCAN+rVV10_at_400_C": {"equation": "O–H* + MoO₂Br₂ → O–MoO₂Br* + HBr", "sort": "exchange of its Br with the face's O–H", "lengths_at_its_top_Å": {"O–H, parting": 1.15, "H–Br, forming": 1.75, "Mo–O, forming": 2.05}, "barrier_eV": {"r²SCAN+rVV10": 0.84, "rev-vdW-DF2": 0.97, "optB88-vdW": 1.07, "HSE06-D3(BJ)": 1.09, "ωB97M-V": 0.87, "spread": "0.25 eV (30%)"}, "top_eV": {"r²SCAN+rVV10": -0.05, "rev-vdW-DF2": 0.15, "optB88-vdW": 0.01, "HSE06-D3(BJ)": -0.06, "ωB97M-V": 0.01, "spread": "0.21 eV"}, "reaction_energy_with_the_by_product_in_the_gas_eV": {"r²SCAN+rVV10": 0.16, "rev-vdW-DF2": 0.26, "optB88-vdW": 0.13, "HSE06-D3(BJ)": 0.12, "ωB97M-V": 0.05, "spread": "0.21 eV (131%)"}, "desorption_barrier_of_the_by_product_eV": {"r²SCAN+rVV10": 0.38, "rev-vdW-DF2": 0.34, "optB88-vdW": 0.39, "HSE06-D3(BJ)": 0.4, "ωB97M-V": 0.32, "spread": "0.08 eV (21%)"}, "vibrations": "calculated", "log10_prefactor_per_second_at_400_C": 12.6}, "log10_rate_of_the_fastest_reaction_per_site_per_second": {"r²SCAN+rVV10": [-0.5, -0.7, -0.7], "rev-vdW-DF2": [-2.4, -2.1, -1.9], "optB88-vdW": [-1.0, -1.1, -1.0], "HSE06-D3(BJ)": [-0.4, -0.6, -0.7], "ωB97M-V": [-1.1, -1.1, -1.1], "spread": [2.0, 1.5, 1.2]}, "other_reactions": [{"equation": "O–H* + MoO₂Br₂ → O–MoOBr₂(OH)*", "r²SCAN+rVV10": {"top_eV": -0.3, "reaction_energy_eV": -0.39}, "notes_on_the_results": {"doubts": ["At 400 °C its product mostly falls back."]}}]}}, "inhibitor_on_the_clean_surfaces": {"Mo(110)": {"cell": "1.12 nm², 64 atoms before the gas, 3×3 k-points and 540 eV", "doubts": ["Some of these results are doubtful; see the notes after them."], "whole_molecule": {"held_by": "1 bond between its C and the face's Mo and 4 bonds between its O and the face's Mo", "shortest_distances_Å": {"its C to the face's Mo": 2.16, "its O to the face's Mo": 2.13}, "its_most_stretched_bond": "C–O, by 20%", "bader_charge_of_the_bound_molecule_e": -1.01, "binding_energy_eV": {"r²SCAN+rVV10": -1.94, "rev-vdW-DF2": -1.69, "optB88-vdW": -1.72, "spread": "0.25 eV (13%)"}, "vibrations": "calculated", "desorption": {"log10_prefactor_per_second_at_400_C": 18.4, "log10_rate_constant_per_second": {"r²SCAN+rVV10": [0.3, 4.4, 6.9], "rev-vdW-DF2": [2.8, 6.3, 8.5], "optB88-vdW": [2.5, 6.1, 8.3], "spread": [2.5, 1.9, 1.6]}}}, "fastest_reaction_by_r²SCAN+rVV10_at_400_C": {"equation": "AcOH → C₂H₃O* + O* + H*, in which further bonds part too", "sort": "scission of its O–H bond", "lengths_at_its_top_Å": {"O–H, parting": 1.26}, "bader_charge_of_the_gas's_atoms_at_its_end_e": -2.68, "barrier_eV": {"r²SCAN+rVV10": 0.53, "rev-vdW-DF2": 0.48, "optB88-vdW": 0.53, "spread": "0.05 eV (9%)"}, "top_eV": {"r²SCAN+rVV10": -1.41, "rev-vdW-DF2": -1.21, "optB88-vdW": -1.19, "spread": "0.22 eV (16%)"}, "reaction_energy_eV": {"r²SCAN+rVV10": -4.46, "rev-vdW-DF2": -4.04, "optB88-vdW": -4.04, "spread": "0.42 eV (9%)"}, "vibrations": "calculated", "log10_prefactor_per_second_at_400_C": 13.2, "notes_on_the_results": {"doubts": ["Bonds other than its own changed too, and the energies include that."]}}, "log10_rate_of_the_fastest_reaction_per_site_per_second": {"r²SCAN+rVV10": [5.5, 5.4, 5.4], "rev-vdW-DF2": [5.5, 5.4, 5.4], "optB88-vdW": [5.5, 5.4, 5.4], "spread": [0.0, 0.0, 0.0]}, "other_reactions": [{"equation": "AcOH → C₂H₃O₂* + H*, by C–H scission", "doubts": ["Some of these results are doubtful; see the notes after them."], "r²SCAN+rVV10": {"top_eV": -1.24, "reaction_energy_eV": -2.2}, "notes_on_the_results": {"doubts": ["Its reaction energy is that of a lower form of the product, to which no way was calculated."]}}], "notes_on_the_results": {"doubts": ["The bound molecule has a bond far longer than in the gas (C–O, by 20%), so it's only loosely called whole."]}}, "SiO₂": {"cell": "1.45 nm², 101 atoms before the gas, 1×1 k-points and 540 eV", "whole_molecule": {"held_by": "2 hydrogen bonds between its O and the face's H and 1 hydrogen bond between its H and the face's O", "shortest_distances_Å": {"its O to the face's H": 1.74, "its H to the face's O": 1.82}, "bader_charge_of_the_bound_molecule_e": 0.03, "binding_energy_eV": {"r²SCAN+rVV10": -1.1, "rev-vdW-DF2": -1.05, "optB88-vdW": -1.18, "HSE06-D3(BJ)": -1.12, "ωB97M-V": -1.06, "spread": "0.13 eV (12%)"}, "vibrations": "calculated", "desorption": {"log10_prefactor_per_second_at_400_C": 17.6, "log10_rate_constant_per_second": {"r²SCAN+rVV10": [8.2, 10.3, 11.6], "rev-vdW-DF2": [8.7, 10.7, 11.9], "optB88-vdW": [7.4, 9.7, 11.1], "HSE06-D3(BJ)": [8.0, 10.2, 11.5], "ωB97M-V": [8.6, 10.6, 11.8], "spread": [1.3, 1.0, 0.8]}}}, "fastest_reaction_by_r²SCAN+rVV10_at_400_C": {"equation": "OH* + AcOH → OAc* + H₂O", "sort": "condensation of its O–H with the face's O–H group", "lengths_at_its_top_Å": {"O–H, parting": 1.17, "Si–O, parting": 1.78, "H–O, forming": 1.22, "Si–O, forming": 1.84}, "barrier_eV": {"r²SCAN+rVV10": 1.08, "rev-vdW-DF2": 1.09, "optB88-vdW": 1.15, "HSE06-D3(BJ)": 1.16, "ωB97M-V": 1.15, "spread": "0.08 eV (7%)"}, "top_eV": {"r²SCAN+rVV10": -0.02, "rev-vdW-DF2": 0.04, "optB88-vdW": -0.04, "HSE06-D3(BJ)": 0.04, "ωB97M-V": 0.09, "spread": "0.13 eV"}, "reaction_energy_with_the_by_product_in_the_gas_eV": {"r²SCAN+rVV10": 0.02, "rev-vdW-DF2": 0.08, "optB88-vdW": -0.01, "HSE06-D3(BJ)": 0.03, "ωB97M-V": -0.02, "spread": "0.10 eV"}, "the_same_with_the_product_settled_to_a_lower_form_which_the_rates_do_not_use_eV": {"r²SCAN+rVV10": -0.14, "rev-vdW-DF2": -0.14, "optB88-vdW": -0.2, "HSE06-D3(BJ)": -0.17, "ωB97M-V": -0.16, "spread": "0.06 eV (43%)"}, "desorption_barrier_of_the_by_product_eV": {"r²SCAN+rVV10": 0.55, "rev-vdW-DF2": 0.53, "optB88-vdW": 0.59, "HSE06-D3(BJ)": 0.54, "ωB97M-V": 0.48, "spread": "0.11 eV (20%)"}, "vibrations": "calculated", "log10_prefactor_per_second_at_400_C": 12.3}, "log10_rate_of_the_fastest_reaction_per_site_per_second": {"r²SCAN+rVV10": [0.0, 0.0, 0.0], "rev-vdW-DF2": [-0.6, -0.5, -0.4], "optB88-vdW": [0.1, 0.1, 0.0], "HSE06-D3(BJ)": [-0.6, -0.5, -0.4], "ωB97M-V": [-1.1, -0.9, -0.7], "spread": [1.2, 1.0, 0.7]}, "other_reactions": [{"equation": "AcOH → OAc* + H*, by O–H scission, opening one of the face's Si–O bonds", "doubts": ["Its top is the highest structure on the lowest way through all that DFT's search calculated, and may be no true saddle.", "Some of these results are doubtful; see the notes after them."], "r²SCAN+rVV10": {"top_eV": -0.06, "reaction_energy_eV": -0.92}, "notes_on_the_results": {"doubts": ["At 400 °C its product mostly falls back.", "Its top has no imaginary vibration among the atoms that were moved, so it's very flat, or needs more of the face to move."]}}]}}, "inhibitor_layers": {"Mo(110)": {"form": "a layer of C₂H₃O and O from AcOH, held by C–Mo and O–Mo bonds (AcOH → C₂H₃O* + O* + ½ H₂)", "doubts": ["Some of these results are doubtful; see the notes after them."], "molecules_in_the_cell": 6, "molecules_per_nm2": 3.9, "height_Å": 3.7, "bonds_to_the_face_of_its_largest_fragment": {"C–Mo": {"for_each_molecule": 2.8, "mean_Å": 2.27}, "O–Mo": {"for_each_molecule": 2.7, "mean_Å": 2.21}}, "share_of_the_face_hidden_from_above": 0.85, "widest_opening_from_above_Å": 1.7, "widest_opening_with_one_missing_Å": 2.7, "energy_of_adding_the_first_eV": {"r²SCAN+rVV10": -3.98, "rev-vdW-DF2": -3.7, "optB88-vdW": -3.73, "spread": "0.28 eV (7%)"}, "loss_by_heat": {"equation": "C₂H₃O* → CH₃* + CO*", "doubts": ["An acid's layer on a metal may also decompose by C–O or C–H scission, which wasn't searched, and so may go far sooner than this.", "Some of these results are doubtful; see the notes after them."], "vibrations": "calculated and estimated", "notes_on_the_results": {"doubts": ["By r²SCAN+rVV10 at 400 °C its product mostly falls back, so its rate of crossing is an upper limit on its decomposing by this path.", "In C₂H₃O* → CH₃* + CO* nothing was followed to the gas. Its products lie where the path ended, which may be far above their lowest places. So the molecule may decompose nearly as fast as it crosses that top."]}}, "loss_by_H₂": {"equation": "C₂H₃O* + H₂ → C₂H₄O + H*", "doubts": ["Some of these results are doubtful; see the notes after them."], "vibrations": "calculated", "notes_on_the_results": {"doubts": ["The layer is crowded, in that its weakest molecule gains 1.1 eV less than a lone one in r²SCAN+rVV10. Any one molecule's loss can relieve that, so a fast loss may only thin the layer."]}}, "notes_on_the_results": {"doubts": ["A lone molecule's first product reacted further as DFT relaxed it, and the layer is of what it became. In a crowded layer that might not happen."]}}, "SiO₂": {"form": "a layer of C₂H₃O₂ from AcOH, held by O–Si bonds, in place of some of the face's OH (AcOH + OH* → C₂H₃O₂* + H₂O)", "molecules_in_the_cell": 5, "molecules_per_nm2": 3.4, "height_Å": 2.2, "bonds_to_the_face": {"O–Si": {"for_each_molecule": 1.0, "mean_Å": 1.65}}, "hydrogen_bonds": {"the face's O–H to its O": {"for_each_molecule": 0.2, "mean_Å": 1.73}}, "share_of_the_face_hidden_from_above": 0.6, "widest_opening_from_above_Å": 4.5, "widest_opening_with_one_missing_Å": 7.0, "face's_protons_left_in_the_cell": {"O–H": 1}, "energy_of_adding_the_first_eV": {"r²SCAN+rVV10": -0.14, "rev-vdW-DF2": -0.14, "optB88-vdW": -0.2, "HSE06-D3(BJ)": -0.17, "ωB97M-V": -0.16, "spread": "0.06 eV (43%)"}, "loss_by_heat": {"equation": "C₂H₃O₂* + H* → AcOH", "doubts": ["Some of these results are doubtful; see the notes after them."], "reaction_energy_with_the_by_product_in_the_gas_eV": {"r²SCAN+rVV10": 1.58, "rev-vdW-DF2": 1.35, "optB88-vdW": 1.54, "HSE06-D3(BJ)": 1.57, "ωB97M-V": 1.6, "spread": "0.25 eV (16%)"}, "vibrations": "calculated", "notes_on_the_results": {"doubts": ["The step C₂H₃O₂* + H* → AcOH uses up a cell's 1 remaining acidic H, so by itself it can take at most 1 of its 5 molecules, and only thins the layer.", "The layer is crowded, in that its weakest molecule gains 0.3 eV less than a lone one in r²SCAN+rVV10. Any one molecule's loss can relieve that, so a fast loss may only thin the layer."]}}, "loss_by_H₂": {"equation": "C₂H₃O₂* + H₂ → AcOH + H*", "doubts": ["Some of these results are doubtful; see the notes after them."], "vibrations": "calculated", "notes_on_the_results": {"doubts": ["The layer is crowded, in that its weakest molecule gains 0.3 eV less than a lone one in r²SCAN+rVV10. Any one molecule's loss can relieve that, so a fast loss may only thin the layer."]}}}}, "precursor_on_a_full_layer": {"Mo(110)": {"note": "These take the layer as given, though r²SCAN+rVV10 doesn't show it to stay at 250 or 400 or 550 °C.", "cell": "1.54 nm², with 130 atoms in the slab and its layer, 2×2 k-points and a cutoff of 540 eV", "not_searched": ["No further reaction was searched, since in the learned potential the precursor reacts freely with the face itself."], "whole_molecule": {"held_by": "bonding of its Mo to the face's Mo, bonding of its O to the face's Mo and bonding of its Mo to an inhibitor's O", "shortest_distances_Å": {"its O to the face's Mo": 2.07, "its Mo to the face's Mo": 2.7}, "height_of_its_Mo_above_the_undisturbed_layer's_highest_heavy_atom_Å": -0.4, "bader_charge_of_the_bound_molecule_e": -0.82, "binding_energy_eV": {"r²SCAN+rVV10": -2.16, "rev-vdW-DF2": -1.72, "optB88-vdW": -1.91, "spread": "0.44 eV (20%)"}, "vibrations": "estimated", "desorption": {"log10_prefactor_per_second_at_400_C": 18.2, "log10_rate_constant_per_second": {"r²SCAN+rVV10": [-1.5, 2.9, 5.7], "rev-vdW-DF2": [2.7, 6.2, 8.4], "optB88-vdW": [0.9, 4.8, 7.2], "spread": [4.2, 3.3, 2.7]}}}, "fastest_reaction_by_r²SCAN+rVV10_at_400_C": {"equation": "MoO₂Br₂ → MoO₂Br* + Br*", "doubts": ["Some of these results are doubtful; see the notes after them."], "sort": "scission of its Mo–Br bond", "lengths_at_its_top_Å": {"Mo–Br, parting": 2.98}, "barrier_eV": {"r²SCAN+rVV10": 0.08, "rev-vdW-DF2": 0.15, "optB88-vdW": 0.11, "spread": "0.07 eV"}, "reaction_energy_eV": {"r²SCAN+rVV10": -2.26, "rev-vdW-DF2": -1.89, "optB88-vdW": -2.05, "spread": "0.37 eV (16%)"}, "vibrations": "from the clean face and estimated", "log10_prefactor_per_second_at_400_C": 13.2, "notes_on_the_results": {"doubts": ["By r²SCAN+rVV10 at 400 °C its product mostly falls back, so its rate rests on the assumed further step, and would be higher if that is quicker.", "Its saddle wasn't followed down to the reactants and the products."]}}, "log10_rate_of_the_fastest_reaction_per_site_per_second": {"r²SCAN+rVV10": [0.9, 0.7, -1.0], "rev-vdW-DF2": [1.6, -0.9, -3.3], "optB88-vdW": [1.3, 0.3, -2.3], "spread": [0.7, 1.6, 2.3]}, "other_reactions": [{"equation": "MoO₂Br₂ → its products* (Mo–O parted)", "doubts": ["Some of these results are doubtful; see the notes after them."], "r²SCAN+rVV10": {"reaction_energy_eV": -2.16}, "notes_on_the_results": {"doubts": ["No barrier was found.", "At 400 °C its product mostly falls back.", "That nothing hinders its way from the gas is the learned potential's finding alone."]}}]}, "SiO₂": {"note": "These take the layer as given, though r²SCAN+rVV10 doesn't show it to stay at 250 or 400 or 550 °C.", "cell": "1.45 nm², with 126 atoms in the slab and its layer, 1×1 k-points and a cutoff of 540 eV", "not_searched": ["The clean face's reaction O–H* + MoO₂Br₂ → O–MoOBr₂(OH)* wasn't searched here."], "whole_molecule": {"held_by": "bonding of its Mo to an inhibitor's O", "shortest_distances_Å": {"its Mo to an inhibitor's O": 2.32}, "height_of_its_Mo_above_the_undisturbed_layer's_highest_heavy_atom_Å": -0.3, "bader_charge_of_the_bound_molecule_e": -0.02, "binding_energy_eV": {"r²SCAN+rVV10": -0.89, "rev-vdW-DF2": -0.66, "optB88-vdW": -0.91, "HSE06-D3(BJ)": -0.93, "ωB97M-V": -0.96, "spread": "0.30 eV (34%)"}, "vibrations": "estimated", "desorption": {"log10_prefactor_per_second_at_400_C": 18.0, "log10_rate_constant_per_second": {"r²SCAN+rVV10": [9.4, 11.4, 12.5], "rev-vdW-DF2": [11.6, 13.1, "at once"], "optB88-vdW": [9.3, 11.2, 12.4], "HSE06-D3(BJ)": [9.0, 11.0, 12.3], "ωB97M-V": [8.8, 10.8, 12.1], "spread": [2.8, 2.3, null]}}}, "fastest_reaction_by_r²SCAN+rVV10_at_400_C": {"equation": "O–H* + MoO₂Br₂ → O–MoO₂Br* + HBr", "sort": "exchange of its Br with the face's O–H", "lengths_at_its_top_Å": {"O–H, parting": 1.43, "H–Br, forming": 1.57, "Mo–O, forming": 2.1}, "barrier_eV": {"r²SCAN+rVV10": 1.52, "rev-vdW-DF2": 1.49, "optB88-vdW": 1.53, "HSE06-D3(BJ)": 1.64, "ωB97M-V": 1.6, "spread": "0.15 eV (10%)"}, "reaction_energy_with_the_by_product_in_the_gas_eV": {"r²SCAN+rVV10": 0.05, "rev-vdW-DF2": 0.19, "optB88-vdW": 0.01, "HSE06-D3(BJ)": 0.07, "ωB97M-V": -0.06, "spread": "0.25 eV"}, "desorption_barrier_of_the_by_product_eV": {"r²SCAN+rVV10": 0.35, "rev-vdW-DF2": 0.33, "optB88-vdW": 0.39, "HSE06-D3(BJ)": 0.38, "ωB97M-V": 0.3, "spread": "0.09 eV (26%)"}, "vibrations": "calculated and from the clean face and estimated", "log10_prefactor_per_second_at_400_C": 13.2}, "log10_rate_of_the_fastest_reaction_per_site_per_second": {"r²SCAN+rVV10": [-6.8, -5.5, -4.6], "rev-vdW-DF2": [-8.6, -6.9, -5.8], "optB88-vdW": [-6.7, -5.4, -4.6], "HSE06-D3(BJ)": [-7.5, -6.1, -5.1], "ωB97M-V": [-6.8, -5.5, -4.7], "spread": [1.9, 1.5, 1.2]}, "other_reactions": [{"equation": "[C₂H₃O₂]* + MoO₂Br₂ → Br* + [C₂H₃O₂]MoO₂Br, where the inhibitor's group is in square brackets", "doubts": ["Some of these results are doubtful; see the notes after them."], "r²SCAN+rVV10": {"reaction_energy_with_the_by_product_in_the_gas_eV": 0.46}, "notes_on_the_results": {"doubts": ["Its saddle wasn't followed down to the reactants and the products.", "Its saddle is so flat that the precursor's and the reacting atoms' vibrations show no unstable mode, so it may be only a shoulder.", "The surface without what leaves was built afresh from the undisturbed layer, which gave a lower form than the search's own. No path to that form was searched.", "At its path's end the by-product is still bonded to a five-fold atom, so that is only an intermediate, and a higher saddle may follow.", "Other bonds changed too, or an inhibitor was pushed up, and the energies include that."]}}]}}, "precursor_on_a_layer_with_one_molecule_missing": {"Mo(110)": {"note": "These take the layer as given, though r²SCAN+rVV10 doesn't show it to stay at 250 or 400 or 550 °C.", "cell": "1.54 nm², with 123 atoms in the slab and its layer, 2×2 k-points and a cutoff of 540 eV", "not_searched": ["No further reaction was searched, since in the learned potential the precursor reacts freely with the face itself."], "whole_molecule": {"held_by": "bonding of its O to the face's Mo, bonding of its Mo to the face's Mo and bonding of its Mo to an inhibitor's O", "shortest_distances_Å": {"its Mo to an inhibitor's O": 2.09, "its Mo to the face's Mo": 2.83, "its O to the face's Mo": 2.06}, "height_of_its_Mo_above_the_undisturbed_layer's_highest_heavy_atom_Å": -0.4, "bader_charge_of_the_bound_molecule_e": -0.79, "binding_energy_eV": {"r²SCAN+rVV10": -3.12, "rev-vdW-DF2": -2.64, "optB88-vdW": -2.8, "spread": "0.48 eV (15%)"}, "vibrations": "estimated", "desorption": {"log10_prefactor_per_second_at_400_C": 18.2, "log10_rate_constant_per_second": {"r²SCAN+rVV10": [-10.7, -4.3, -0.2], "rev-vdW-DF2": [-6.1, -0.7, 2.7], "optB88-vdW": [-7.6, -1.9, 1.8], "spread": [4.6, 3.6, 2.9]}}}, "fastest_reaction_by_r²SCAN+rVV10_at_400_C": {"equation": "MoO₂Br₂ → its products* (Mo–O parted)", "doubts": ["Some of these results are doubtful; see the notes after them."], "sort": "the reaction of a pose as DFT relaxed it", "reaction_energy_eV": {"r²SCAN+rVV10": -3.21, "rev-vdW-DF2": -2.6, "optB88-vdW": -2.68, "spread": "0.61 eV (19%)"}, "vibrations": "estimated", "notes_on_the_results": {"doubts": ["No barrier was found on the path to its product, so its rate is an upper limit.", "That nothing hinders its way from the gas is the learned potential's finding alone."]}}, "log10_rate_of_the_fastest_reaction_per_site_per_second": {"r²SCAN+rVV10": [4.1, 4.1, 4.0], "rev-vdW-DF2": [4.1, 3.9, 1.7], "optB88-vdW": [4.1, 4.0, 1.5], "spread": [0.0, 0.2, 2.5]}, "other_reactions": [{"equation": "MoO₂Br₂ → MoO₂Br* + Br*", "doubts": ["Some of these results are doubtful; see the notes after them."], "r²SCAN+rVV10": {"top_eV": -2.53, "reaction_energy_eV": -3.28}, "notes_on_the_results": {"doubts": ["At 400 °C its product mostly falls back.", "Its saddle wasn't followed down to the reactants and the products."]}}]}, "SiO₂": {"note": "These take the layer as given, though r²SCAN+rVV10 doesn't show it to stay at 250 or 400 or 550 °C.", "cell": "1.45 nm², with 121 atoms in the slab and its layer, 1×1 k-points and a cutoff of 540 eV", "not_searched": ["The clean face's reaction O–H* + MoO₂Br₂ → O–MoOBr₂(OH)* wasn't searched here."], "whole_molecule": {"held_by": "bonding of its Mo to the face's O", "shortest_distances_Å": {"its Mo to the face's O": 2.45}, "height_of_its_Mo_above_the_undisturbed_layer's_highest_heavy_atom_Å": -1.3, "bader_charge_of_the_bound_molecule_e": -0.01, "binding_energy_eV": {"r²SCAN+rVV10": -0.84, "rev-vdW-DF2": -0.63, "optB88-vdW": -0.85, "HSE06-D3(BJ)": -0.91, "ωB97M-V": -0.89, "spread": "0.28 eV (33%)"}, "vibrations": "estimated", "desorption": {"log10_prefactor_per_second_at_400_C": 17.7, "log10_rate_constant_per_second": {"r²SCAN+rVV10": [9.6, 11.5, 12.6], "rev-vdW-DF2": [11.7, 13.0, "at once"], "optB88-vdW": [9.5, 11.4, 12.5], "HSE06-D3(BJ)": [8.9, 10.9, 12.1], "ωB97M-V": [9.2, 11.1, 12.3], "spread": [2.8, 2.1, null]}}}, "fastest_reaction_by_r²SCAN+rVV10_at_400_C": {"equation": "O–H* + MoO₂Br₂ → O–MoO₂Br* + HBr", "sort": "exchange of its Br with the face's O–H", "lengths_at_its_top_Å": {"O–H, parting": 1.37, "H–Br, forming": 1.57, "Mo–O, forming": 2.03}, "barrier_eV": {"r²SCAN+rVV10": 0.9, "rev-vdW-DF2": 0.84, "optB88-vdW": 0.82, "HSE06-D3(BJ)": 0.94, "ωB97M-V": 1.02, "spread": "0.20 eV (22%)"}, "top_eV": {"r²SCAN+rVV10": 0.06, "rev-vdW-DF2": 0.21, "optB88-vdW": -0.03, "HSE06-D3(BJ)": 0.02, "ωB97M-V": 0.13, "spread": "0.24 eV"}, "reaction_energy_with_the_by_product_in_the_gas_eV": {"r²SCAN+rVV10": 0.13, "rev-vdW-DF2": 0.21, "optB88-vdW": 0.02, "HSE06-D3(BJ)": 0.03, "ωB97M-V": 0.05, "spread": "0.19 eV (146%)"}, "desorption_barrier_of_the_by_product_eV": {"r²SCAN+rVV10": 0.4, "rev-vdW-DF2": 0.34, "optB88-vdW": 0.4, "HSE06-D3(BJ)": 0.4, "ωB97M-V": 0.35, "spread": "0.06 eV (15%)"}, "vibrations": "calculated and from the clean face and estimated", "log10_prefactor_per_second_at_400_C": 13.2}, "log10_rate_of_the_fastest_reaction_per_site_per_second": {"r²SCAN+rVV10": [-1.0, -0.9, -0.9], "rev-vdW-DF2": [-2.4, -2.1, -1.8], "optB88-vdW": [-0.1, -0.3, -0.3], "HSE06-D3(BJ)": [-0.6, -0.6, -0.6], "ωB97M-V": [-1.7, -1.5, -1.3], "spread": [2.3, 1.8, 1.5]}, "other_reactions": [{"equation": "[C₂H₃O₂]* + MoO₂Br₂ → Br* + [C₂H₃O₂]MoO₂Br, where the inhibitor's group is in square brackets", "r²SCAN+rVV10": {"top_eV": 1.05, "reaction_energy_with_the_by_product_in_the_gas_eV": 0.47}}]}}}